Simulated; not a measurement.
{"formula": "Y3Sc5", "space_group": "Pmm2", "property": "electric field gradients and quadrupole couplings", "method": {"name": "r²SCAN", "program": "dft", "known_error": "In our tests on 74 crystals, none a known magnet or with a U, 83 quadrupole couplings lay typically 10% from the measured ones, but small ones can be far off, and in four salts with nearly degenerate d orbitals Fe's Mössbauer splittings were mostly 1.6 to 3 times too large."}, "notes": ["The gradients are for atoms at rest. Vzz is the tensor's principal value of largest size. A coupling is the size of eQVzz/h, for the isotope's tabulated quadrupole moment Q (Stone, IAEA, INDC(NDS)-0833, 2021). A site's number counts its element's sites in the structure's order.", "The gradients are those of the magnetic state, whose order, uneven filling of the orbitals or slight distortion can give a site a gradient or an asymmetry that the structure's symmetry forbids. Where it makes a site's atoms differ, the largest is given. An NQR line leaves out the hyperfine field of that order, which would split it.", "The remaining notes are on the crystal's structure and ground state.", "r²SCAN can give a metal moments that are too large, or that the real one lacks, and can choose the wrong order."], "caution": "Some of these results are doubtful; see the notes after them.", "values": {"sites": {"Y1": {"Vzz_1e21_V_per_m2": -1.98, "asymmetry": 0.94}, "Y2": {"Vzz_1e21_V_per_m2": 4.12, "asymmetry": 0.78}, "Y3": {"Vzz_1e21_V_per_m2": -3.02, "asymmetry": 0.63}, "Sc1": {"Vzz_1e21_V_per_m2": 0.43, "asymmetry": 0.11, "Vzz_axis": "along c", "isotope": "45Sc", "quadrupole_coupling_size_MHz": 2.28, "highest_NQR_line_MHz": 0.487}, "Sc2": {"Vzz_1e21_V_per_m2": 0.35, "asymmetry": 0.57, "Vzz_axis": "along c", "isotope": "45Sc", "quadrupole_coupling_size_MHz": 1.84, "highest_NQR_line_MHz": 0.381}, "Sc3": {"Vzz_1e21_V_per_m2": 0.43, "asymmetry": 0.7, "Vzz_axis": "along c", "isotope": "45Sc", "quadrupole_coupling_size_MHz": 2.29, "highest_NQR_line_MHz": 0.465}, "Sc4": {"Vzz_1e21_V_per_m2": 0.11, "asymmetry": 0.32, "Vzz_axis": "along b", "isotope": "45Sc", "quadrupole_coupling_size_MHz": 0.586, "highest_NQR_line_MHz": 0.124}, "Sc5": {"Vzz_1e21_V_per_m2": 0.34, "asymmetry": 0.21, "Vzz_axis": "along b", "isotope": "45Sc", "quadrupole_coupling_size_MHz": 1.8, "highest_NQR_line_MHz": 0.385}}}, "structure": {"cell": {"a": 3.435, "b": 5.505, "c": 11.874}, "sites": [["Y", "1a", 0, 0, 0], ["Y", "1b", 0, 0.5, 0.1778], ["Y", "1c", 0.5, 0, 0.2739], ["Sc", "1a", 0, 0, 0.5197], ["Sc", "1b", 0, 0.5, 0.6798], ["Sc", "1c", 0.5, 0, 0.7527], ["Sc", "1d", 0.5, 0.5, 0.4416], ["Sc", "1d", 0.5, 0.5, 0.9145]], "relaxed_in": "r²SCAN", "starting_structure": "a calculated one from the Alexandria database"}, "ground_state": {"method": "r²SCAN", "program": "dft", "energy_above_hull_meV_per_atom": 43, "magnetic_order": "ferromagnetic"}, "notes_on_the_results": {"notes": ["At Y1, Y2 and Y3, a coarser mesh of k-points may change the gradient by up to a quarter, or by 0.04 × 10²¹ V/m² where it is small.", "Where the asymmetry is near 1, Vzz's sign and axis say little."]}, "run_times": {"this_property": ["r²SCAN single point with electric field gradients, 2 runs (8 atoms, spin-polarised): 69 s (1,700 k-points) and 75 s (832 k-points) on 16 vCPUs (AMD EPYC)."]}}